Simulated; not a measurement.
{"formula": "C8H6N2S3", "space_group": "P2_1/c", "property": "relaxed structure and formation energy", "method": {"name": "r²SCAN+rVV10", "program": "dft", "known_error": "On molecular and organic crystals with hydrogen in our tests, none with a Hubbard U, it put 14 formation energies 0.1 eV per atom below their measured enthalpies, and made volumes 5% too small, on average. Its competing phases and elements may have used any of our builds. Put on one zero, their energies agreed within 0.13 meV per atom in nine of ten, but about one magnetic run in fifty ended in another state."}, "notes": ["The hull is built from a list of measured and predicted phases of these elements, in the same method. Most of those were relaxed by a learned potential and then loosely by DFT, which in a few left the potential's cell as it was.", "The formation energy leaves out zero-point energy, which matters with so much hydrogen, and in our tests those of compounds rich in N–H bonds lay 0.06 to 0.19 eV per atom below their measured enthalpies.", "The cohesive energy is relative to free atoms, and not to free molecules.", "An organic compound can lie far above the hull and still keep, since its bonds change only over high barriers.", "The groups are judged by their atoms' distances, and leave out bonds to metals.", "A label such as C1 counts that element's sites, in the structure's order.", "The formation energy is relative to graphite, H₂ molecules, N₂ molecules and orthorhombic S₈.", "Our list of phases has no other structure of this formula, so none was compared."], "caution": "Some of these results are doubtful; see the notes after them.", "structure": {"cell": {"a": 3.843, "b": 17.045, "c": 13.62, "beta": 97.37}, "sites": [["C", "4e", 0.0399, 0.1988, 0.3649], ["C", "4e", 0.1774, 0.6744, 0.5272], ["C", "4e", 0.2669, 0.6863, 0.7121], ["C", "4e", 0.3055, 0.6454, 0.623], ["C", "4e", 0.3964, 0.6555, 0.8036], ["C", "4e", 0.3907, 0.0415, 0.7775], ["C", "4e", 0.4314, 0.0827, 0.6892], ["C", "4e", 0.4817, 0.5724, 0.6327], ["H", "4e", 0.0959, 0.715, 0.2808], ["H", "4e", 0.1804, -0.0009, 0.5994], ["H", "4e", 0.2549, 0.5143, 0.2726], ["H", "4e", 0.3295, 0.0781, 0.5357], ["H", "4e", 0.3619, 0.6879, 0.8701], ["H", "4e", 0.5159, 0.5407, 0.5658], ["N", "4e", 0.0999, 0.7413, 0.2126], ["N", "4e", 0.3049, 0.0515, 0.6011], ["S", "4e", 0.0326, 0.2347, 0.4835], ["S", "4e", 0.2027, 0.6316, 0.4186], ["S", "4e", 0.2311, 0.1116, 0.3554]], "relaxed_in": "r²SCAN+rVV10", "before_relaxation": {"source": "a measured one from the Crystallography Open Database", "space_group": "P2_1/c", "cell": {"a": 3.912, "b": 17.232, "c": 13.686, "beta": 97.12}, "sites": [["C", "4e", 0.0279, 0.1996, 0.3654], ["C", "4e", 0.1732, 0.6744, 0.5277], ["C", "4e", 0.269, 0.6858, 0.7105], ["C", "4e", 0.2988, 0.6447, 0.6231], ["C", "4e", 0.3981, 0.6548, 0.8017], ["C", "4e", 0.4116, 0.0412, 0.7791], ["C", "4e", 0.4415, 0.0829, 0.692], ["C", "4e", 0.4618, 0.5719, 0.6317], ["H", "4e", 0.1021, 0.7214, 0.2688], ["H", "4e", 0.2192, 0.0071, 0.6006], ["H", "4e", 0.3056, 0.5072, 0.2759], ["H", "4e", 0.3387, 0.0768, 0.55], ["H", "4e", 0.3766, 0.6827, 0.8588], ["H", "4e", 0.4843, 0.5437, 0.5748], ["N", "4e", 0.1111, 0.7416, 0.2117], ["N", "4e", 0.318, 0.0518, 0.6033], ["S", "4e", 0.0275, 0.2357, 0.483], ["S", "4e", 0.1935, 0.6314, 0.42], ["S", "4e", 0.2128, 0.1135, 0.3555]]}}, "values": {"formation_energy_eV_per_atom": 0.004, "energy_above_hull_meV_per_atom": 181, "cohesive_energy_eV_per_atom": 4.97, "band_gap_eV": 1.88, "gap_is_direct": false, "least_direct_gap_eV": 2.1, "density_g_per_cm3": 1.7, "volume_Å3_per_atom": 11.64, "magnetic_order": "none", "covalent_groups_of_non_metals_per_formula_unit": {"C8H6N2S3": 1}, "dimensions_of_bonding": 0, "is_polar": false, "nearest_neighbours_Å": {"H–N": 1.01, "C–H": 1.08, "C–N": 1.34, "C–C": 1.36, "C–S": 1.66}, "neighbours": {"C1": "1 N at 1.34 Å and 2 S at 1.67 and 1.73 Å", "C2": "1 C at 1.42 Å and 2 S at 1.66 and 1.74 Å", "C3 and C7": "2 C at 1.38 to 1.42 Å and 1 N at 1.35 to 1.39 Å", "C4": "3 C (1 at 1.41 and 2 at 1.42 Å)", "C5, C6 and C8": "1 H at 1.08 Å and 2 C at 1.36 to 1.42 Å (C–C–C 120 to 122°)", "H1": "1 N at 1.03 Å, facing 1 S at 2.35 Å (N–H···S 164°)", "H2 and H4": "1 N at 1.01 Å, facing 1 S at 2.50 to 2.59 Å (N–H···S 160 to 161°)", "H3, H5 and H6": "1 C at 1.08 Å", "N1": "1 H at 1.03 Å and 2 C at 1.34 and 1.39 Å (C–N–C 128°)", "N2": "2 H at 1.01 Å (118° apart) and 1 C at 1.35 Å", "S1": "2 C at 1.73 and 1.74 Å (107° apart)", "S2 and S3": "1 C at 1.66 to 1.67 Å"}, "lowest_mixture_of_other_formulas": [{"formula": "(NH4)2S5", "space_group": "P2_1/c", "share_of_atoms": 0.461, "formation_energy_eV_per_atom": -0.3, "structure_is_from": "the Materials Project"}, {"formula": "C", "share_of_atoms": 0.404}, {"formula": "C3H6N6", "space_group": "P2_1/c", "share_of_atoms": 0.088, "formation_energy_eV_per_atom": -0.23}, {"formula": "(NH4)2S", "space_group": "Fm-3m", "share_of_atoms": 0.048, "formation_energy_eV_per_atom": -0.377, "structure_is_from": "OQMD"}], "energy_above_that_mixture_meV_per_atom": 181}, "measured": ["Measured at 298 K: a = 3.912 Å, b = 17.232 Å, c = 13.686 Å and β = 97.12° (Yu et al., Acta Crystallographica E, 2005; COD 2205082). The relaxed volume is 3.4% smaller. In the measured cell, the relaxed fractional coordinates put every atom but H within 0.09 Å of its measured place, and every H within 0.24 Å. A measured place of H is often rough, above all where it was found with X-rays, which hardly see H and put it too near the atom that it is bonded to."], "notes_on_the_results": {"notes": ["DFT reaches this structure both by itself and after a learned potential has taken the relaxation's first steps. No distortion of lower symmetry was looked for, except any that an order of spins or orbitals brings, so the crystal may be unstable against one.", "The strongest bonds, judged by their lengths, form separate C₈H₆N₂S₃ groups, and the shortest contact between those is H–H at 2.26 Å. Between atoms other than H it is N–S at 3.31 Å.", "No moments survive from a start with parallel spins.", "The band gap is indirect, from a point near k = (0.01, 0, 0.17) to a point near k = (0.5, 0, −0.18). The least direct gap lies at Γ. Here k is in the reciprocal axes of the conventional cell.", "In our tests on crystals of molecules, so narrow a gap in r²SCAN+rVV10 was typically 25 to 40% narrower than HSE06's, which may itself be too narrow."]}, "run_times": {"relaxation_and_ground_state": ["The learned potential PET-MAD, first guess at the structure, which DFT may not use (76 atoms): 34 s on 4 vCPUs (AMD EPYC).", "r²SCAN+rVV10 single point, 2 runs (76 atoms, 10 k-points, spin-polarised): 14 to 23 s each on 16 vCPUs (Intel Xeon).", "r²SCAN+rVV10 relaxation, 4 runs (76 atoms): from 12 s (12 k-points, 2 steps) to 52 s (10 k-points, 11 steps) on 16 vCPUs (Intel Xeon), summing to 1.9 min.", "r²SCAN+rVV10 single point with band energies, 3 runs (76 atoms, 12 k-points): from 23 s (bands at 20 k-points) to 47 s (bands at 43 k-points) on 16 vCPUs (Intel Xeon), summing to 96 s.", "Together these used 69 vCPU-minutes."]}}